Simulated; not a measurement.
{"formula": "PdTeI2", "space_group": "P-1", "property": "one free layer's structure and bands, and the energy to peel it off the crystal", "method": {"name": "r²SCAN+rVV10, with HSE06 for the gap that is marked so", "program": "dft", "known_error": "In our tests its exfoliation energies lay within the wide scatter of measurements for three crystals and 35% under the one measurement for a fourth, the gaps of 11 monolayers were on average a fifth narrower than tunnelling spectra give on a substrate (which itself narrows them), and the ionisation energies of three dichalcogenides were within 0.15 eV of the usual values on a substrate, so that with the narrow gaps their affinities came out 0.4 to 0.6 eV too large, while wide-gap BN's ionisation energy was 1.5 eV too small. Those tests were all without HSE06."}, "notes": ["Here k is in the reciprocal vectors of the layer's cell.", "The layer's other figures leave out spin–orbit coupling.", "The shortest contact between the crystal's layers is I–I.", "The layer was relaxed with about 14 Å of vacuum between its images, keeping its symmetry, and wasn't tested for distortions or unstable vibrations. Its cell is converged to about 0.3% by its stress, with any steps made between relaxations in fixed cells.", "The space group and the ground state are the bulk crystal's, as are the sizes of the errors in the later notes, though their warnings about the method hold for the layer too."], "caution": "Some of these results are doubtful; see the notes after them.", "values": {"exfoliation_energy_meV_per_Å2": 19.5, "exfoliation_energy_meV_per_atom": 71, "layer_band_gap_eV": 0.7, "layer_gap_is_direct": false, "layer_least_direct_gap_eV": 0.95, "layer_valence_top_at": "a point near k = (0.1, 0.1)", "layer_conduction_bottom_at": "a point near k = (0.39, 0.07)", "layer_band_gap_hse06_eV": 1.07, "layer_band_gap_with_spin_orbit_eV": 0.64, "layer_ionisation_energy_eV": 5.91, "layer_electron_affinity_eV": 5.21, "layer_magnetic_order": "none", "layer_thickness_between_outermost_nuclei_Å": 7.3, "layer_strain_when_freed_percent": {"least": -1.2, "greatest": -0.3}, "layer_spacing_in_the_crystal_Å": 8.62, "shortest_contact_between_layers_Å": 3.79}, "structure": {"free_layer": {"layer_group_in_its_standard_setting": "p-1", "cell": {"a": 4.108, "b": 6.972, "gamma": 92.87}, "columns": ["element", "x", "y", "height_Å"], "atoms": [["Pd", 0.7549, 0.7494, -0.131], ["Pd", 0.2451, 0.2506, 0.131], ["Te", 0.7221, 0.4152, -1.291], ["Te", 0.2779, 0.5848, 1.291], ["I", 0.3394, 0.4911, -3.65], ["I", 0.2182, 0.9464, -1.64], ["I", 0.7818, 0.0536, 1.64], ["I", 0.6606, 0.5089, 3.65]], "relaxed_in": "r²SCAN+rVV10"}, "bulk_crystal": {"cell": {"a": 4.151, "b": 7.009, "c": 9.319, "alpha": 68, "beta": 84.76, "gamma": 86.71}, "sites": [["Pd", "2i", 0.2443, 0.2552, 0.4865], ["Te", "2i", 0.309, 0.9912, 0.3498], ["I", "2i", 0.1869, 0.4607, 0.6883], ["I", "2i", 0.2764, 0.7934, 0.9214]], "relaxed_in": "r²SCAN+rVV10", "starting_structure": "a calculated one from the Materials Project"}}, "ground_state": {"method": "r²SCAN+rVV10", "program": "dft", "energy_above_hull_meV_per_atom": 6, "magnetic_order": "none"}, "notes_on_the_results": {"notes": ["Where the edges lie is less sure than the gap, since other valleys may come close.", "In HSE06, by the DFT code, at the same positions and without spin–orbit coupling, the layer's gap is 1.07 eV, indirect by 0.28 eV. The crystal's gap in HSE06 is 0.56 eV.", "In the DFT code's r²SCAN+rVV10, the layer's gap is 0.64 eV with spin–orbit coupling and 0.70 eV without.", "The remaining notes are on the crystal's structure and ground state.", "In r²SCAN+rVV10, a gap as narrow as this crystal's is often half the real one, or less."]}, "run_times": {"this_property": ["r²SCAN+rVV10 single point, 3 runs (8 atoms, 200 k-points): 11 to 13 s each on 16 vCPUs (AMD EPYC), summing to 36 s.", "r²SCAN+rVV10 single point, 3 runs (8 atoms, cell with vacuum): from 18 s to 28 s (both of those: 40 k-points) on 4 vCPUs (AMD EPYC), summing to 72 s.", "r²SCAN+rVV10 relaxation in a fixed cell, 5 runs (8 atoms, 40 k-points, cell with vacuum): from 14 s to 21 s (both of those: 6 steps) on 16 vCPUs (AMD EPYC), summing to 83 s.", "r²SCAN+rVV10 single point with band energies, 6 runs (8 atoms, 40 k-points, cell with vacuum): from 14 s (bands at 45 k-points) to 29 s (bands at 125 k-points) on 16 vCPUs (AMD EPYC), summing to 2.0 min.", "HSE06 single point with band energies (8 atoms, 18 k-points, bands at 10 k-points, cell with vacuum): 37 s on 32 vCPUs (AMD EPYC).", "HSE06 single point with band energies (8 atoms, 72 k-points, bands at 8 k-points): 48 s on 16 vCPUs (AMD EPYC).", "HSE06 single point (8 atoms, 18 k-points, cell with vacuum): 1.9 min on 32 vCPUs (AMD EPYC).", "HSE06 single point (8 atoms, 72 k-points): 2.9 min on 16 vCPUs (AMD EPYC).", "r²SCAN+rVV10+SOC single point with band energies (8 atoms, 20 k-points, bands at 17 k-points, cell with vacuum): 39 s on 16 vCPUs (AMD EPYC).", "Together these used 3.7 vCPU-hours."]}}